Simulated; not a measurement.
{"material": "amorphous C₅₀N₂₅Si₂₅ at 3.194 g/cm³", "family": "covalent amorphous films", "design": {"base": "C", "second": "Si", "second_percent": 25, "third": "N", "third_percent": 25, "fourth": null, "fourth_percent": 0, "packing": 103}, "nominal_atomic_percent": {"C": 50.0, "N": 25.0, "Si": 25.0}, "method": "One cell of this glass, which learned potentials quenched from the melt and DFT then relaxed. One cell's values scatter about the glass's. Springs hindered gas molecules from forming while it was hot, and where there is Si they also hinder any O from bonding to C or H. The density is an input. So fast a quench leaves far more dangling bonds than a real film has, and the composition may really crystallise or unmix. VASP then calculated the cells in r²SCAN+rVV10 at one k-point, without spin. A cell counts as relaxed if no force is over 0.15 eV/Å. A learned potential proposes how the ions follow a strain or a field, and directions in which it slides are pinned. That can leave one cell's modulus a fifth too high. The moduli are Voigt's averages, an upper bound. Neighbours are counted within 0.4 Å of the sum of their covalent radii but not across four-membered rings, and their means are over the atoms other than hydrogen. The mean bond length averages each kind of bond's median, and leaves out bonds to hydrogen. The formation energy is from the elements' crystals and molecules, whose runs had their own cutoff and k-meshes, with no correction. The electrons' responses are plain r²SCAN's. The spectrum is of independent electrons on a finer mesh, with the empty bands raised by HSE06's shift. The index is at 633 nm, from ε∞ in a finite field, with that spectrum's dispersion. A defect's absorption can pull a cell's index below √ε∞.", "check_against_measurements": {"summary": "Against measurements on deposited films, at their measured densities, this method's mean error, and its root-mean-square error in a change, were: Young's modulus 15% high and 31% (9 cases, and 4 with no value); index 31% high and 76% (10 cases, and 7 with no value); dielectric constant κ 4% low and 23% (13 cases, and 1 with no value). Over amorphous materials of all sorts, they were 1% high and 2% for 50 bond lengths, and 1% high and 13% for 53 coordination numbers. The index did no better than predicting no change. No formation energy or thermal conductivity was compared.", "properties": {"Young's modulus": {"bar": "missed, with an error in a change of 31%, against a bar of 22% and 143% for predicting no change", "least_change_taken_as_resolved": "37%"}, "dielectric constant κ": {"bar": "missed, with an error in a change of 23%, against a bar of 15% and 40% for predicting no change", "least_change_taken_as_resolved": "27%"}, "mean bond length": {"bar": "missed, with an error in a change of 2.7% among films, against a bar of 2% and 22% for predicting no change", "least_change_taken_as_resolved": "4%"}, "mean coordination number": {"bar": "missed, with an error in a change of 13% (15% among films), against a bar of 10% and 69% for predicting no change", "least_change_taken_as_resolved": "17%"}}, "failed": {"refractive index": "an error in a change of 76%, against a bar of 3.5% and 18% for predicting no change"}}, "caution": "Some of these results are doubtful; see the notes after them.", "atoms_in_the_cell": {"C": 48, "N": 24, "Si": 24}, "density_g_per_cm3": 3.194, "youngs_modulus_gpa": 393.666, "mean_coordination": 3.521, "mean_bond_length_angstrom": 1.654, "formation_energy_ev_per_atom": -0.134, "pressure_gpa": 9.868, "bulk_modulus_gpa": 263.398, "shear_modulus_gpa": 157.352, "failures": [], "structure_from_the_learned_potential": {"cubic_cell_side_angstrom": 9.379, "positions_angstrom": {"C": [[8.464, 7.811, 4.944], [6.487, 4.038, 4.508], [8.617, 0.955, 2.643], [2.927, 6.128, 2.538], [7.547, 2.812, 9.33], [8.081, 3.528, 8.251], [1.063, 6.533, 4.933], [9.192, 1.113, 4.935], [5.192, 9.268, 6.082], [6.487, 1.71, 5.236], [0.429, 5.374, 2.476], [7.71, 6.774, 2.248], [8.506, 5.521, 1.741], [1.962, 4.31, 4.023], [7.333, 6.146, 3.52], [9.308, 4.372, 8.468], [0.711, 4.251, 3.192], [7.642, 8.802, 5.743], [6.563, 1.755, 9.024], [0.821, 4.513, 6.122], [7.784, 9.296, 2.073], [7.583, 4.39, 2.124], [0.617, 3.129, 5.944], [7.716, 6.551, 4.731], [8.785, 6.291, 6.755], [8.591, 8.014, 2.314], [0.135, 2.487, 4.752], [8.648, 0.509, 6.06], [7.031, 4.769, 3.325], [0.423, 5.254, 7.312], [7.273, 4.39, 5.832], [6.79, 2.152, 6.582], [5.361, 0.312, 7.353], [6.289, 1.379, 7.622], [7.838, 5.662, 5.817], [9.24, 8.242, 3.703], [0.116, 0.375, 3.689], [7.632, 3.0, 1.55], [0.218, 7.219, 5.899], [1.43, 6.549, 2.514], [6.321, 0.194, 5.073], [6.338, 2.613, 4.236], [7.42, 3.406, 6.872], [1.387, 5.226, 5.046], [8.625, 2.295, 2.461], [9.353, 3.042, 3.458], [1.183, 7.389, 3.777], [3.146, 4.662, 3.116]], "N": [[1.709, 9.326, 1.467], [4.581, 6.228, 4.755], [3.909, 3.522, 5.621], [2.381, 5.284, 0.038], [3.225, 7.658, 9.031], [5.142, 8.012, 2.79], [2.403, 1.206, 5.907], [4.075, 8.412, 5.912], [4.744, 2.953, 1.567], [8.06, 8.748, 8.481], [2.459, 3.193, 7.873], [5.777, 8.496, 0.374], [5.704, 6.699, 7.347], [3.191, 5.855, 7.025], [5.103, 5.883, 0.837], [4.951, 3.988, 8.295], [0.588, 7.13, 9.171], [2.387, 8.373, 4.006], [1.135, 8.124, 6.715], [3.752, 1.109, 9.264], [2.915, 1.813, 3.357], [1.898, 2.717, 1.039], [1.01, 1.037, 8.376], [7.285, 6.22, 8.924]], "Si": [[7.334, 7.401, 7.548], [3.156, 3.078, 2.16], [2.103, 1.15, 0.317], [4.856, 2.507, 9.296], [2.601, 2.651, 4.861], [3.874, 7.278, 3.617], [8.822, 5.858, 0.009], [0.014, 9.288, 7.62], [6.092, 0.012, 3.152], [0.819, 7.844, 1.292], [3.631, 4.188, 7.187], [4.406, 8.929, 8.828], [1.974, 6.528, 8.161], [7.133, 0.094, 0.312], [1.905, 0.465, 3.075], [6.017, 2.205, 2.438], [5.764, 5.514, 8.661], [1.523, 2.052, 7.097], [2.45, 8.922, 5.755], [3.468, 6.287, 0.783], [1.591, 3.866, 9.19], [4.589, 4.579, 4.448], [6.004, 7.185, 1.446], [4.405, 6.771, 6.33]]}}, "structure_relaxed_by_dft": {"cubic_cell_side_angstrom": 9.379, "positions_angstrom": {"C": [[8.475, 7.803, 4.952], [6.49, 4.029, 4.509], [8.61, 0.946, 2.626], [2.922, 6.134, 2.553], [7.545, 2.806, 9.325], [8.104, 3.51, 8.249], [1.098, 6.548, 4.949], [9.177, 1.117, 4.94], [5.194, 9.268, 6.079], [6.49, 1.697, 5.223], [0.431, 5.374, 2.464], [7.709, 6.768, 2.257], [8.499, 5.519, 1.754], [1.959, 4.334, 4.01], [7.35, 6.132, 3.529], [9.319, 4.366, 8.476], [0.718, 4.253, 3.177], [7.656, 8.782, 5.758], [6.559, 1.76, 9.021], [0.827, 4.514, 6.133], [7.767, 9.276, 2.072], [7.571, 4.374, 2.119], [0.615, 3.152, 5.949], [7.725, 6.55, 4.733], [8.802, 6.257, 6.74], [8.575, 8.006, 2.324], [0.168, 2.486, 4.736], [8.652, 0.524, 6.066], [7.043, 4.75, 3.328], [0.466, 5.265, 7.341], [7.27, 4.376, 5.829], [6.799, 2.142, 6.586], [5.352, 0.315, 7.349], [6.302, 1.366, 7.626], [7.865, 5.636, 5.813], [9.237, 8.251, 3.704], [0.076, 0.373, 3.694], [7.619, 2.988, 1.545], [0.21, 7.22, 5.895], [1.428, 6.544, 2.522], [6.33, 0.173, 5.08], [6.328, 2.607, 4.227], [7.423, 3.397, 6.875], [1.402, 5.246, 5.046], [8.638, 2.282, 2.438], [0.007, 3.024, 3.439], [1.196, 7.407, 3.785], [3.148, 4.676, 3.105]], "N": [[1.697, 9.324, 1.488], [4.608, 6.225, 4.752], [3.906, 3.53, 5.619], [2.367, 5.298, 0.052], [3.208, 7.663, 9.036], [5.148, 8.016, 2.782], [2.384, 1.235, 5.918], [4.061, 8.421, 5.9], [4.747, 2.947, 1.559], [8.042, 8.761, 8.467], [2.476, 3.193, 7.896], [5.761, 8.498, 0.363], [5.708, 6.713, 7.33], [3.201, 5.85, 7.037], [5.091, 5.888, 0.823], [4.973, 3.991, 8.285], [0.565, 7.136, 9.17], [2.376, 8.374, 4.006], [1.128, 8.129, 6.712], [3.747, 1.103, 9.264], [2.936, 1.809, 3.365], [1.903, 2.71, 1.053], [1.008, 1.039, 8.398], [7.286, 6.223, 8.903]], "Si": [[7.319, 7.425, 7.532], [3.163, 3.08, 2.163], [2.102, 1.142, 0.336], [4.844, 2.511, 9.284], [2.587, 2.672, 4.855], [3.886, 7.284, 3.621], [8.811, 5.85, 0.016], [0.009, 9.304, 7.624], [6.116, 0.006, 3.153], [0.808, 7.842, 1.292], [3.642, 4.182, 7.189], [4.389, 8.93, 8.823], [1.944, 6.506, 8.153], [7.123, 0.094, 0.318], [1.882, 0.491, 3.092], [6.02, 2.195, 2.425], [5.757, 5.527, 8.649], [1.499, 2.075, 7.124], [2.44, 8.949, 5.758], [3.455, 6.301, 0.795], [1.598, 3.862, 9.211], [4.593, 4.573, 4.441], [6.0, 7.183, 1.436], [4.4, 6.777, 6.32]]}}, "notes_on_the_results": {"known_limit": "A later test found that the cells of amorphous C₅₀N₂₅Si₂₅ at 3.194 g/cm³ (a packing of 103) have partly unmixed. On average, C is 76% of the atoms in a cell's richer half and 19% in the other, where a random mix would give about 58% and 42%. The means over the cells may therefore depend on their size, and needn't be a uniform film's. "}, "run_times": ["melt and quenches on learned NEPs in LAMMPS, and an anneal on PET-MAD-S 1.6, 6 runs (96 atoms): 2,769 to 3,360 s each on 4 vCPUs (Intel Xeon).", "r²SCAN+rVV10 relaxation in VASP, 5 runs (96 atoms): 214 to 599 s each on 16 vCPUs (AMD EPYC, Intel Xeon).", "r²SCAN response to a field in VASP (96 atoms): 1,631 s on 16 vCPUs (AMD EPYC).", "r²SCAN+rVV10 force constants in VASP (96 atoms): 420 s on 16 vCPUs (AMD EPYC).", "r²SCAN+rVV10 elastic constants in VASP, 5 runs (96 atoms): 344 to 931 s each on 16 vCPUs (AMD EPYC, Intel Xeon).", "HSE06 levels in VASP, 3 runs (96 atoms): 81 to 379 s each on 16 vCPUs (AMD EPYC, Intel Xeon).", "r²SCAN optical spectrum in VASP, 3 runs (96 atoms): 154 to 528 s each on 16 vCPUs (AMD EPYC, Intel Xeon).", "r²SCAN response to a field in VASP, with no result, 2 runs: 41 to 1,516 s each on 16 vCPUs (AMD EPYC, Intel Xeon)."]}